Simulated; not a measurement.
{"formula": "Sr2Ca2Bi2O", "space_group": "I4/mmm", "property": "lattice thermal conductivity", "of": {"temperature_K": 300}, "method": {"name": "the phonons' Boltzmann equation with three-phonon, four-phonon and isotope scattering, and wave-like tunnelling between branches, on forces from r²SCAN+rVV10", "program": "The DFT code, phono3py 4.13 and FourPhonon 1.3, with our own scripts for the force constants", "known_error": "In our test of r²SCAN near 300 K on 44 crystals that are bonded in three dimensions, it lay typically 13% above single crystals' measured values and 50% above polycrystals', and one in ten was off by a factor of 2."}, "notes": ["The crystal is taken as perfectly ordered, and any mixing of its elements on one kind of site, as in a solid solution, would usually lower the conductivity, and greatly if their masses differ widely.", "The conductivity is a mean over directions, for the perfect lattice as it is at 0 K, whether or not that survives to this temperature.", "The force constants were fitted to the forces in 98 randomly displaced supercells, with Born charges found by perturbation theory with r²SCAN.", "The strongest bonds set the cubic forces' share, which says little of a loosely held atom.", "The carriers' medians are weighted by the heat that each mode carries, and that of the free path needn't be the product of the other two. These medians follow whichever modes still carry the heat, so more scattering can raise them.", "The carriers' speed along a direction is only its part that way, and the figures that name no direction are of the mean.", "Branches are counted from the lowest at each wavevector.", "The phonons' mesh has 1,350 wavevectors, and a listed mode's share of the heat is that of all its equivalent wavevectors together. The modes nearest Γ also stand for the longer waves that the mesh misses, so their shares, and those of the lowest frequencies, depend on the mesh.", "Tunnelling between branches is in the conductivity, and is left out of the shares of the heat and of the medians.", "Wavevectors q are in the reciprocal axes of the conventional cell.", "The vibrations are calculated without spin–orbit coupling, which can shift them with such heavy atoms.", "The remaining notes are on the crystal's structure and ground state.", "Without spin–orbit coupling, the gap in r²SCAN+rVV10 of a compound of Pb, Bi or Po can be far wider than the real one, as it is in PbTe and Bi₂Te₃.", "With spin–orbit coupling a gap in r²SCAN+rVV10 is usually too narrow, so it needn't be nearer the real one than the gap without."], "structure": {"cell": {"a": 4.817, "c": 17.079}, "sites": [["Sr", "4e", 0, 0, 0.1641], ["Ca", "4c", 0, 0.5, 0], ["Bi", "4e", 0, 0, 0.3653], ["O", "2a", 0, 0, 0]], "relaxed_in": "r²SCAN+rVV10", "starting_structure": "a calculated one, made by putting other elements into a structure from the Materials Project or the Crystallography Open Database and relaxing it with the learned potential PET-OMat"}, "values": {"conductivity_W_per_m_K": 3.1, "conductivity_by_axis_W_per_m_K": {"a": 4.0, "b": 4.0, "c": 1.4}, "isotopically_pure_conductivity_W_per_m_K": 3.1, "conductivity_in_100_nm_grains_W_per_m_K": 2.1, "conductivity_by_axis_within_one_100_nm_grain_W_per_m_K": {"a": 2.8, "b": 2.8, "c": 0.76}, "frequency_below_which_heat_is_carried_in_100_nm_grains_cm-1": {"50%": 59, "90%": 211}, "percent_of_heat_by_the_lowest_three_branches_in_100_nm_grains": 53, "lattice_thermal_diffusivity_mm2_per_s": 2.3, "isochoric_heat_capacity_MJ_per_m3_K": 1.39, "heat_carriers": {"median_free_path_nm": 31, "median_speed_km_per_s": 2.2, "median_lifetime_ps": 14, "percent_of_heat_capacity_that_carries_half_the_heat": 1.5}, "heat_carriers_along_the_best_direction": {"median_speed_km_per_s": 1.9, "median_lifetime_ps": 12, "percent_of_heat_capacity_that_carries_half_the_heat": 1.1}, "heat_carriers_along_the_worst_direction": {"median_speed_km_per_s": 1.4, "median_lifetime_ps": 25, "percent_of_heat_capacity_that_carries_half_the_heat": 0.16}, "frequency_below_which_heat_is_carried_cm-1": {"50%": 43, "90%": 184}, "percent_of_heat_by_frequency_cm-1": {"0 to 25": 25, "25 to 50": 34, "50 to 75": 15, "75 to 100": 4, "100 to 125": 4, "125 to 150": 3, "150 to 175": 5, "175 to 200": 3, "200 to 225": 2, "225 to 250": 1, "over 250": 5}, "percent_of_heat_by_branch": {"1": 27, "2": 23, "3": 18, "4": 2, "5": 5, "6": 2, "7 to 21": 24}, "modes_that_carry_the_most_heat": [{"branch": 1, "at": "q = (1/15, 0, 0)", "equivalent_wavevectors": 4, "frequency_cm-1": 10, "speed_km_per_s": 2.2, "lifetime_ps": 300, "percent_of_heat": 4.5}, {"branch": 3, "at": "q = (1/15, 0, 0)", "equivalent_wavevectors": 4, "frequency_cm-1": 18, "speed_km_per_s": 3.9, "lifetime_ps": 93, "percent_of_heat": 4.4}, {"branch": 2, "at": "q = (0, 0, 1/3)", "equivalent_wavevectors": 2, "frequency_cm-1": 13, "speed_km_per_s": 2.0, "lifetime_ps": 230, "percent_of_heat": 2.2}, {"branch": 1, "at": "q = (0, 0, 1/3)", "equivalent_wavevectors": 2, "frequency_cm-1": 13, "speed_km_per_s": 2.0, "lifetime_ps": 230, "percent_of_heat": 2.2}, {"branch": 3, "at": "q = (2/15, 1/15, 1/3)", "equivalent_wavevectors": 16, "frequency_cm-1": 45, "speed_km_per_s": 3.3, "lifetime_ps": 21, "percent_of_heat": 2.2}, {"branch": 2, "at": "q = (1/15, 0, 1/3)", "equivalent_wavevectors": 8, "frequency_cm-1": 19, "speed_km_per_s": 2.4, "lifetime_ps": 44, "percent_of_heat": 1.9}, {"branch": 1, "at": "q = (1/15, 1/15, 1/3)", "equivalent_wavevectors": 8, "frequency_cm-1": 20, "speed_km_per_s": 2.1, "lifetime_ps": 66, "percent_of_heat": 1.8}, {"branch": 3, "at": "q = (1/15, 1/15, 1/3)", "equivalent_wavevectors": 8, "frequency_cm-1": 34, "speed_km_per_s": 3.4, "lifetime_ps": 25, "percent_of_heat": 1.8}], "heat_capacity_weighted_anharmonic_linewidth_percent_of_frequency": 3.4, "cubic_forces_at_classical_thermal_displacements_percent_of_harmonic": 16, "four_phonon_percent_of_heat_carrying_phonons_scattering": 15, "tunnelling_percent_of_conductivity": 4}, "ground_state": {"method": "r²SCAN+rVV10", "program": "dft", "energy_above_hull_meV_per_atom": 0, "magnetic_order": "none"}, "notes_on_the_results": {"notes": ["The conductivity would be 24% higher without four-phonon scattering, and 1% lower in the relaxation-time approximation.", "Our own correction for the longest sound waves, which phono3py's mesh samples poorly, gives 9% of the conductivity.", "The grains' walls are taken to scatter every phonon. The conductivity in grains includes 0.11 W/(m K) of tunnelling, which was calculated again with the walls' scattering added to the modes' widths. The values by axis within one grain include tunnelling.", "Tunnelling isn't calculated again for the mean values without four-phonon scattering and with one isotope of each element, but is held at 0.11 W/(m K).", "By the fitted force constants, the lowest optical mode at Γ is 58 cm⁻¹, moving the atoms mostly perpendicular to c, with 81% of its kinetic energy on Bi and 19% on Sr; and the lowest mode of the waves that double the cell, at the zone-boundary point q = (0, 0, 1), is 30 cm⁻¹, moving the atoms mostly perpendicular to c, with 67% of its kinetic energy on Bi, 19% on Sr and 12% on Ca. Under 40 cm⁻¹ the fit can be off by tens of cm⁻¹, and can hide a weak instability. A mode can be low because its atoms are heavy, so these shares needn't show which atom is held most loosely.", "A separate calculation of its harmonic spectrum, by frozen waves, found no imaginary mode at its own wavevectors."]}, "run_times": {"this_property": ["Drawing of randomly displaced supercells: 1 s on 4 vCPUs (Intel Xeon).", "r²SCAN+rVV10 single point, 62 runs: from 10 s (21 atoms, 16 k-points) to 38 s (35 atoms, 3×3×3 k-mesh) on 16 vCPUs (AMD EPYC), summing to 16 min.", "r²SCAN+rVV10 single point, 40 runs: from 16 s (21 atoms, 12 k-points) to 39 s (28 atoms, 8 k-points) on 4 vCPUs, summing to 17 min.", "r²SCAN DFPT permittivity and Born charges with their ground state (7 atoms, 147 k-points, 1,176-point k-mesh for the density and further k-points of its own for the field's response): 90 s on 16 vCPUs (AMD EPYC).", "phono3py and FourPhonon, phonon Boltzmann transport with three-phonon scattering and randomly sampled four-phonon processes, after a fit of force constants to given forces (7 atoms, 1,350 three-phonon q-points): 2.5 min on 16 vCPUs (AMD EPYC).", "Together these used 6.5 vCPU-hours."]}}